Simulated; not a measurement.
{"formula": "SnSe2", "space_group": "P-3m1", "property": "point defect", "of": {"defect": "Sn vacancy"}, "method": {"name": "r²SCAN+rVV10 supercell at one k-point, searched from several starting structures in PBEsol, corrected for its size, and set against HSE06's band edges", "program": "VASP 6.6.1, with our DFT code for the band edges and the permittivity, and pydefect 0.10.1 for the correction", "known_error": "This sort of defect wasn't checked systematically, but donors' levels deeper than 0.1 eV were 0.4 eV from measured ones on average, and anion vacancies' 0.6 eV; formation energies were 0.5 eV off for Schottky and Frenkel pairs, nearly all in halides, and a like calculation of neutral oxygen vacancies was 0.8 eV off."}, "notes": ["Charges from +4 to −4 were calculated, in a supercell of 54 atoms whose images lie 11.5 Å apart. There, at one mean-value k-point, away from Γ, VASP relaxed 57 defect structures with PBEsol, and then, with r²SCAN+rVV10, the best at each charge that the defect held. A relaxation stops, often at its first step in the second functional, once it is predicted to gain under 4 meV more in the first or 8 meV in the second, and that gain is counted. One that runs out of steps may have up to 50 meV left. The size correction (after Kumagai and Oba) uses a static permittivity of 8 to 21 by axis."], "caution": "Some of these results are doubtful; see the notes after them.", "values": {"stable_charges": null, "transition_levels": null, "formation_energy_with_fermi_level_at_valence_band_top_eV": null, "formation_energy_with_fermi_level_in_mid_gap_eV": null}, "structure": {"cell": {"a": 3.825, "c": 6.232}, "sites": [["Sn", "1a", 0, 0, 0], ["Se", "2d", "1/3", "2/3", 0.2529]], "relaxed_in": "r²SCAN+rVV10", "starting_structure": "a measured one from the Crystallography Open Database"}, "ground_state": {"method": "r²SCAN+rVV10", "program": "our DFT code", "energy_above_hull_meV_per_atom": 0, "magnetic_order": "none"}, "notes_on_the_results": {"notes": ["The band edges are HSE06's, by our DFT code, 1.3 eV apart. Aligned by the mean electrostatic potential, HSE06's valence-band top lies 0.24 eV below r²SCAN+rVV10's, and its conduction-band bottom 0.16 eV above r²SCAN+rVV10's, whose gap is 0.90 eV with the supercell's settings. These values leave out spin–orbit coupling, which narrows the ground state's gap by 0.03 eV. Unless it is said below, a deep level stays put while those edges move, so its depth changes by that edge's shift.", "The defect's levels aren't settled, since at a charge of +4 the whole cell rearranged. Started from the same rearrangement, the perfect supercell gains nothing that matters in PBEsol, so the rearrangement is the defect's own, and reaches too far for this cell.", "The study goes on without counting those runs of the defect, so none of the numbers below is settled. As the Fermi level rises through the gap, the defect's charge goes from +4 to +2, then +1, then 0. (+4/+2) lies 0.15 eV above the valence-band top and 1.15 eV below the conduction-band bottom. It takes more than one electron at once (negative U), and there the charge +3 lies 0.24 eV higher. (+2/+1) lies 0.51 eV above the valence-band top and 0.79 eV below the conduction-band bottom. (+1/0) lies 0.75 eV above the valence-band top and 0.55 eV below the conduction-band bottom.", "At a charge of 0, one Se atom nearby moves 2.3 Å, into the empty site, and then has 4 Se at 2.57 to 2.77 Å. At a charge of +1, with one unpaired electron and 84% of the atoms' spin on two Se, one Se atom nearby moves 2.5 Å, into the empty site, and then has 5 Se at 2.59 to 2.94 Å. At a charge of +2, one Se atom nearby moves 2.9 Å, into the empty site, and then has 5 Se at 2.41 to 2.78 Å. At a charge of +4, one Se atom nearby moves 2.6 Å, into the empty site, and then has 3 Se at 2.44 to 2.71 Å, while one other Se atom moves 1.8 Å, and 7 atoms have between them formed 5 Se–Se bonds of 2.35 to 2.71 Å.", "Formation energy, not settled: 1.49 eV with the Fermi level in mid-gap (0.03 eV at the valence-band top and 1.59 eV at the conduction-band bottom), under the conditions of growth that favour the defect most, with a chemical potential, counted from the element at 0 K, of −1.33 eV for Sn, in equilibrium with elemental Se. Under the conditions that favour it least, it costs 0.75 eV more.", "At a charge of 0 the defect can capture a hole from the valence-band top, which frees 0.75 eV. Its luminescence isn't settled, since its levels aren't, so these numbers are only for information. The atoms then move, by 3.7 amu^½ Å in mass-weighted distance, and give 0.33 eV to phonons, so the emission peaks at 0.42 eV. Of that relaxation, 0.07 eV is the correction for the cell's size, mostly for the ions' polarisation beyond it. The motion and its forces are only those within the cell. By the forces that set off that motion, the phonons' mean energy is 14 meV, and so the Huang–Rhys factor is 24. That makes the band 0.16 eV wide at half its height in the cold, and 0.31 eV at 300 K. The two states' parabolas cross 0.13 eV up, which is the classical barrier to capture without light. Any error in HSE06's gap passes into these energies.", "At a charge of +4 at least one starting structure didn't settle, or rearranged the whole cell, and is left out. At a charge of −2 or above, the vacancy's holes can bond the anions around it in many ways. So further starting structures brought those anions together, or moved one towards the empty site. The most promising new structures, if any, were also relaxed in r²SCAN+rVV10, and count where it finds them clearly lower. A still lower one isn't ruled out. That near the valence-band top, and at so high a charge, (+4/+2) may not lie in the gap at all, given the error of the correction for the cell's size.", "These further numbers aren't settled. Another state at a charge of +4 isn't counted, since the whole cell rearranged. If it is counted, then by r²SCAN+rVV10's own states, at +4, +3, +2, +1, 0, −1, −2, −3 and −4, (+4/+2) lies 0.48 eV above the valence-band top.", "At a charge of 0, +1, +2 and +4 it has in effect become Se on Sn's site beside a vacancy of Se. No barrier to that change was calculated, so a plain vacancy may persist, with other levels. Only the nearest neighbours are listed, so longer bonds may be left out.", "The remaining notes are on the crystal's structure and ground state.", "At its size, the gap in r²SCAN+rVV10 is typically 20 to 40% too narrow, by our tests, and can be under half the real one."]}, "run_times": {"this_property": ["Our DFT code, r²SCAN single point, 2 runs (3 atoms): 4 s (144 k-points) and 5 s (576 k-points) on 4 vCPUs (AMD EPYC).", "Our DFT code, r²SCAN single point with band energies, 4 runs (3 atoms): from 4 s (320 k-points, bands at 36 k-points) to 6 s (320 k-points, bands at 192 k-points) on 4 vCPUs (AMD EPYC), summing to 19 s.", "Our DFT code, HSE06 single point with band energies (3 atoms, 240 k-points, bands at 5 k-points): 42 s on 16 vCPUs (AMD EPYC).", "Our DFT code, r²SCAN DFPT Γ-point phonons, permittivity and Born charges with their ground state (3 atoms, 320 k-points, further k-points of its own for the field's response): 48 s on 4 vCPUs (AMD EPYC).", "pydefect, finite-size charge corrections, 64 runs: 2 to 3 s each on 4 vCPUs, summing to 2.2 min.", "Its runs, timed or not, include those on the perfect crystal, and any on an element, but not those behind its hull of competing phases."]}}